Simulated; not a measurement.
{"formula": "Y2RuCuC", "space_group": "P4/mmm", "property": "electric field gradients and quadrupole couplings", "method": {"name": "r²SCAN", "program": "dft", "known_error": "In our tests on 74 crystals, 83 quadrupole couplings of various elements lay typically 10% from the measured ones, and within 25% four times in five, though small ones can be far off."}, "notes": ["The gradients are for atoms at rest. Vzz is the tensor's principal value of largest size. A coupling is the size of eQVzz/h, for the isotope's tabulated quadrupole moment Q (Stone, IAEA, INDC(NDS)-0833, 2021)."], "caution": "Some of these results are doubtful; see the notes after them.", "values": {"sites": {"Y": {"Vzz_1e21_V_per_m2": -16.8, "asymmetry": 0.52}, "Ru": {"Vzz_1e21_V_per_m2": -30.4, "asymmetry": 0.0, "isotope": "101Ru", "quadrupole_coupling_size_MHz": 338, "highest_NQR_line_MHz": 101}, "Cu": {"Vzz_1e21_V_per_m2": 0.89, "asymmetry": 0.0, "Vzz_axis": "along c", "isotope": "63Cu", "quadrupole_coupling_size_MHz": 4.75, "highest_NQR_line_MHz": 2.38}, "C": {"Vzz_1e21_V_per_m2": -3.47, "asymmetry": 0.0}}}, "structure": {"cell": {"a": 4.929, "c": 3.844}, "sites": [["Y", "2e", 0, 0.5, 0.5], ["Ru", "1a", 0, 0, 0], ["Cu", "1c", 0.5, 0.5, 0], ["C", "1b", 0, 0, 0.5]], "relaxed_in": "r²SCAN", "starting_structure": "a calculated one from the Alexandria database"}, "ground_state": {"method": "r²SCAN", "program": "dft", "energy_above_hull_meV_per_atom": 17, "magnetic_order": "none"}, "notes_on_the_results": {"notes": ["By Löwdin's projections, Cu's d orbitals hold 9.75 electrons, and dxy + dx²−y² − (dxz + dyz)/2 − dz² is +0.02, with z along the axis of Vzz. These counts move charge from anions to cations, so they compare only between sites with like neighbours, and to about 0.03 electron. A positive imbalance makes Vzz more positive, but uneven p orbitals, which aren't counted, often outweigh it.", "At Y, Ru and C, a coarser mesh of k-points may change the gradient by up to a quarter, or by 0.04 × 10²¹ V/m² where it is small."]}, "run_times": {"this_property": ["r²SCAN single point with electric field gradients, 2 runs (5 atoms): 12 s (1,944 k-points) and 21 s (4,312 k-points) on 4 vCPUs (AMD EPYC).", "r²SCAN single point (5 atoms, 882 k-points): 11 s on 4 vCPUs (AMD EPYC).", "Together these used 2.9 vCPU-minutes."]}}